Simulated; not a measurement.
{"formula": "CaIr3Si7", "space_group": "R-3c", "property": "dilute substitutional solute", "of": {"solute": "Co"}, "method": {"name": "r²SCAN supercell, relaxed in a fixed cell and corrected for its strain", "program": "dft", "known_error": "In pure non-magnetic metals, plain r²SCAN missed 22 measured heats of solution by 0.13 eV on average and up to 0.5, 32 changes of volume by 0.6 Å³ and up to 3.8, with transition metals' the worst, and 18 bindings with a vacancy by 0.07 eV and up to 0.2, and all three heats at saturation were 0.3 to 0.7 eV too high; no compound was checked."}, "notes": ["One atom of Co took the place of one of Ir or Si or Ca in a supercell of 88 atoms that repeats every 11.0 Å, and the atoms were relaxed in the fixed cell. Each of four unlike sites was calculated.", "An element's sites are numbered in the order in which the structure lists them.", "The values leave out spin–orbit coupling."], "caution": "Some of these results are doubtful; see the notes after them.", "structure": {"cell": {"a": 7.601, "c": 20.002}, "sites": [["Ca", "6b", 0, 0, 0], ["Ir", "18e", 0.3206, 0, 0.25], ["Si", "6a", 0, 0, 0.25], ["Si", "36f", 0.0129, 0.2016, 0.1372]], "relaxed_in": "r²SCAN", "starting_structure": "a calculated one from the Materials Project"}, "values": {"replaces": "Ir", "heat_of_solution_from_its_element_eV": -0.63, "chemical_potential_of_the_replaced_atom_for_that_heat_from_its_element_eV": -2.0, "heat_of_solution_at_saturation_eV": 0.57, "change_of_volume_Å3_per_solute_atom": -6.0}, "ground_state": {"method": "r²SCAN", "program": "dft", "energy_above_hull_meV_per_atom": 0, "magnetic_order": "none"}, "notes_on_the_results": {"notes": ["Its heat of solution on Ir is −0.63 eV, counted from ferromagnetic fcc Co (space group Fm-3m, lower in r²SCAN than its usual form), so dissolving it gives off heat. That is for the growth of the host that favours the solute most, with a chemical potential, counted from the element at 0 K, of −2.00 eV for Ir, in equilibrium with elemental Si and solid CaIrSi₃ from the Materials Project. The heat would be 1.43 eV on Si2, 1.75 eV on Si1 and 1.96 eV on Ca, in the growth that favours each. So those differences needn't be site preferences. The Co prefers the site of Ir to that of Si2 by 2.19 eV where the host is grown poorest in Ir, the site of Ir to that of Si2 by 1.62 eV where it is poorest in Si, and the site of Ir to that of Si2 by 1.97 eV where it is poorest in Ca. At saturation the heat on Ir is 0.57 eV, with chemical potentials, counted from the elements at 0 K, of −1.19 eV for Co and −1.98 eV for Ir, in equilibrium with solid CoSi₂ from the Materials Project and solid CaIrSi₃ from the Materials Project. The higher the heat at saturation, the less dissolves. r²SCAN puts the magnetic metal Co too low in energy beside many of its compounds, so a heat that is counted from it may be some tenths of an eV too high, above all where the solute loses its moment.", "With the Co on Ir, relaxing moves the nearest atoms: 7 Si by 0.08 Å inwards on average. The Co ends 0.02 Å off the site, and as nearest neighbours has 7 Si at 2.34 to 2.46 Å. By the cell's stress and the host's bulk modulus, each atom of Co would shrink the crystal by 6.0 Å³, or 39% of a mean atom's volume. The Co has next to no moment.", "On Si2 the Co would change the volume by +0.2 Å³, has a moment of 1.65 μB, and has 5 Si at 2.39 to 2.77 Å and 3 Ir at 2.55 to 2.63 Å. On Si1 it would change the volume by +1.7 Å³, has a moment of 1.84 μB, and has 3 Ir at 2.58 Å and 6 Si at 2.58 Å. On Ca it would change the volume by −7.3 Å³, has a moment of 2.05 μB, and has 6 Ir at 2.98 to 3.03 Å and 12 Si at 3.09 to 3.22 Å.", "No site between the atoms was calculated. Each cell was relaxed again after the Co had been pushed 0.3 Å off its place, so that no symmetry could hold it. That lowered the cell's energy by 0.08 eV for the lone Co on Ca, and the results above are for that form. A lower form may still have been missed. Zero-point motion and the entropy of vibrations are left out."]}, "run_times": {"this_property": ["Choice of a supercell: 3 s on 16 vCPUs (AMD EPYC).", "r²SCAN single point, 13 runs: from 10 s (22 atoms, 432 k-points) to 24 min (88 atoms, 108 k-points, spin-polarised) on 16 vCPUs (AMD EPYC), summing to 66 min.", "r²SCAN relaxation in a fixed cell, 18 runs (88 atoms, 3×3×3 k-mesh): from 28 s (4 steps) to 11 min (spin-polarised, 6 steps) on 16 vCPUs (AMD EPYC), summing to 64 min.", "Together these used 35 vCPU-hours.", "Its runs, timed or not, include those on the perfect crystal, but not any shared ones behind its elements' energies and its competing phases."]}}